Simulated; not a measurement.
{"formula": "AgGaSe2", "space_group": "I-42d", "property": "self-trapping of a carrier as a small polaron", "of": {"carrier": "electron"}, "method": {"name": "r²SCAN+rVV10 supercell at one k-point, searched from several distortions in PBEsol, with the carrier's self-interaction avoided by taking its energy from an orbital of the distorted, neutral cell and its forces from a run with a twentieth of it", "program": "VASP 6.6.1, with our DFT code for the permittivities", "known_error": "In 34 cases in oxides and halides, of which only three were free holes, it agreed with measurement on whether a carrier traps itself."}, "notes": ["A starting distortion around a single atom was calculated for Ga and Ag, and for no other element.", "The remaining notes are on the crystal's structure and ground state.", "r²SCAN+rVV10 puts Cu's and Ag's filled d levels too high, so such a compound's gap is typically 0.6 to 1.1 eV too narrow, and can close."], "structure": {"cell": {"a": 5.989, "c": 10.916}, "sites": [["Ag", "4a", 0, 0, 0], ["Ga", "4b", 0, 0, 0.5], ["Se", "8d", 0.2813, 0.25, 0.125]], "relaxed_in": "r²SCAN+rVV10", "starting_structure": "a calculated one from the Open Quantum Materials Database"}, "values": {"trapping_energy_eV": 0.0}, "ground_state": {"method": "r²SCAN+rVV10", "program": "our DFT code", "energy_above_hull_meV_per_atom": 0, "magnetic_order": "none"}, "notes_on_the_results": {"notes": ["The supercell has 48 atoms, and its images lie 10.9 Å apart. In that cell, at one mean-value k-point, away from Γ, VASP relaxed three starting distortions with PBEsol, in which none bound the electron, and then the likeliest of them with r²SCAN+rVV10. In r²SCAN+rVV10, at that k-point, the undistorted cell's lowest empty orbital is 53% on Se, 30% on Ga and 17% on Ag, counting only what lies within spheres about the atoms, which would miss much of it if it is s-like.", "No self-trapped electron was found. From the likeliest starting structure it spread too far to count as localised in both functionals, even when the forces that it exerts on the atoms were artificially increased. So the trapping energy is given as 0. A large polaron, wider than the cell, isn't ruled out.", "The remaining notes are on the crystal's structure and ground state.", "The crystal's relaxation began in space group Cc with 8 atoms in the primitive cell, and ended within 0.03 Å of the higher symmetry of space group I-42d.", "An estimate puts this formula's other structure higher. It rests on a stored DFT result in our DFT code's r²SCAN+rVV10."]}, "run_times": {"this_property": ["Our DFT code, r²SCAN single point, 2 runs (8 atoms): 10 s (60 k-points) and 26 s (200 k-points) on 4 vCPUs (AMD EPYC).", "Our DFT code, r²SCAN single point with band energies (8 atoms, 120 k-points, bands at 172 k-points): 15 s on 16 vCPUs (AMD EPYC).", "Our DFT code, r²SCAN single point with band energies (8 atoms, 120 k-points, bands at 5 k-points): 19 s on 4 vCPUs (AMD EPYC).", "Our DFT code, r²SCAN DFPT Γ-point phonons, permittivity and Born charges with their ground state (8 atoms, 120 k-points, further k-points of its own for the field's response): 1.8 min on 16 vCPUs (AMD EPYC).", "pydefect, finite-size charge corrections: 3 s on 4 vCPUs (AMD EPYC)."]}}